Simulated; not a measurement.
{"formula": "SrY3Ir8", "space_group": "R3m", "property": "relaxed structure and formation energy", "method": {"name": "r²SCAN", "program": "dft", "known_error": "On alloys and other crystals with few anions or none in our tests, it missed measured formation enthalpies by 0.05 eV per atom and volumes by 1.5% on average. Its competing phases and elements may have used any of our builds. Put on one zero, their energies agreed within 0.13 meV per atom in nine of ten, but about one magnetic run in fifty ended in another state."}, "notes": ["A learned potential took the relaxation's first steps, and DFT finished it. No distortion of lower symmetry was looked for, except any that an order of spins or orbitals brings, so the crystal may be unstable against one.", "The values with spin–orbit coupling rest on a further run, with no atom moved. All the others leave it out.", "The hull is built from a list of measured and predicted phases of these elements, in the same method. Most of those were relaxed by a learned potential and then loosely by DFT, which in a few left the potential's cell as it was.", "In our tests the cohesive energies of 22 transition metals missed by 0.4 eV per atom on average, and a compound carries its elements' errors in proportion.", "The states at the Fermi level are averaged over about 0.1 eV.", "A label such as Y1 counts that element's sites, in the structure's order.", "The formation energy is relative to fcc Sr (ferromagnetic in r²SCAN, unlike the real metal; the moments lower that metal by about 8 meV per Sr atom), hcp Y (ferromagnetic in r²SCAN, unlike the real metal; the moments lower that metal by about 40 meV per Y atom) and fcc Ir.", "Our list of phases has no other structure of this formula, so none was compared."], "values": {"formation_energy_eV_per_atom": -0.732, "energy_above_hull_meV_per_atom": 17, "cohesive_energy_eV_per_atom": 6.66, "band_gap_eV": 0.0, "states_at_fermi_level_per_eV_per_atom": 0.73, "unenhanced_sommerfeld_coefficient_mJ_per_K2_per_mol_of_atoms": 1.73, "density_g_per_cm3": 14.45, "volume_Å3_per_atom": 18.12, "magnetic_order": "none", "formation_energy_with_spin_orbit_eV_per_atom": -0.737, "band_gap_with_spin_orbit_eV": 0.0, "states_at_fermi_level_with_spin_orbit_per_eV_per_atom": 0.72, "dimensions_of_bonding": 3, "is_polar": true, "nearest_neighbours_Å": {"Ir–Ir": 2.65, "Y–Ir": 3.1, "Sr–Ir": 3.14}, "neighbours": {"Sr": "12 Ir (3 at 3.14 and 9 at 3.17 Å) and 4 Y at 3.27 Å", "Y1": "12 Ir (6 at 3.10, 3 at 3.13 and 3 at 3.15 Å), 1 Sr at 3.27 Å and 3 Y at 3.29 Å", "Y2": "12 Ir (3 at 3.11, 6 at 3.12 and 3 at 3.14 Å) and 4 Y (3 at 3.29 and 1 at 3.30 Å)", "Y3": "12 Ir (3 at 3.14, 3 at 3.16 and 6 at 3.18 Å), 3 Sr at 3.27 Å and 1 Y at 3.30 Å", "Ir1": "6 Ir at 2.71 Å, 3 Y at 3.14 Å and 3 Sr at 3.14 Å [icosahedron]", "Ir2": "6 Ir at 2.65 Å and 6 Y (3 at 3.14 and 3 at 3.15 Å) [icosahedron]", "Ir3": "6 Ir at 2.65 to 2.71 Å, 4 Y (2 at 3.10, 1 at 3.11 and 1 at 3.16 Å) and 2 Sr at 3.17 Å [icosahedron]", "Ir4": "6 Ir at 2.65 to 2.71 Å, 5 Y (2 at 3.12, 1 at 3.13 and 2 at 3.18 Å) and 1 Sr at 3.17 Å [icosahedron]"}, "lowest_mixture_of_other_formulas": [{"formula": "YIr2", "space_group": "Fd-3m", "share_of_atoms": 0.75, "formation_energy_eV_per_atom": -0.872, "structure_is_from": "the Materials Project"}, {"formula": "SrIr2", "space_group": "P4_132", "share_of_atoms": 0.25, "formation_energy_eV_per_atom": -0.379, "structure_is_from": "our own calculations"}], "energy_above_that_mixture_meV_per_atom": 17}, "structure": {"cell": {"a": 5.357, "c": 26.255}, "sites": [["Sr", "3a", 0, 0, 0], ["Y", "3a", 0, 0, 0.1244], ["Y", "3a", 0, 0, 0.5007], ["Y", "3a", 0, 0, 0.6264], ["Ir", "3a", 0, 0, 0.3129], ["Ir", "3a", 0, 0, 0.813], ["Ir", "9b", 0.1657, 0.8343, 0.3979], ["Ir", "9b", 0.1679, 0.8321, 0.8947]], "relaxed_in": "r²SCAN", "before_relaxation": {"source": "a guess, made by putting other elements into a known structure and scaling its cell", "space_group": "R3m", "cell": {"a": 5.387, "c": 26.399}, "sites": [["Sr", "3a", 0, 0, 0], ["Y", "3a", 0, 0, 0.1237], ["Y", "3a", 0, 0, 0.5008], ["Y", "3a", 0, 0, 0.6271], ["Ir", "3a", 0, 0, 0.313], ["Ir", "3a", 0, 0, 0.8129], ["Ir", "9b", 0.1661, 0.8339, 0.3968], ["Ir", "9b", 0.1671, 0.8329, 0.8958]]}}, "notes_on_the_results": {"notes": ["No lower state came from starting with parallel or opposed spins."]}, "run_times": {"relaxation_and_ground_state": ["The learned potential PET-MAD, first guess at the structure, which DFT may not use (12 atoms): 17 s on 4 vCPUs (AMD EPYC).", "r²SCAN single point, 12 runs (12 atoms): from 14 s (196 k-points, light settings) to 43 s (196 k-points, spin-polarised, light settings) on 4 vCPUs (AMD EPYC), summing to 6.8 min.", "r²SCAN single point, 2 runs (12 atoms, 196 k-points, spin-polarised, light settings): 20 to 21 s each on 16 vCPUs (AMD EPYC).", "r²SCAN relaxation (12 atoms, 196 k-points, 4 steps): 12 s on 16 vCPUs (AMD EPYC).", "r²SCAN single point with band energies (12 atoms, 242 k-points, bands at 98 k-points): 15 s on 16 vCPUs (AMD EPYC).", "r²SCAN single point with density of states (12 atoms, 108 k-points, 864-point k-mesh for the density of states): 13 s on 16 vCPUs (AMD EPYC).", "r²SCAN+SOC single point with density of states (12 atoms, 108 k-points, 864-point k-mesh for the density of states): 43 s on 16 vCPUs (AMD EPYC).", "Together these used 61 vCPU-minutes."]}}